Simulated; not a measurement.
{"formula": "Cr3Si", "space_group": "Pm-3n", "property": "a structure, formation energy and energy above competing phases from up to four learned potentials", "method": {"name": "a look by learned potentials, starting from the crystal as relaxed in r²SCAN", "program": "UPET 0.3.1; MACE 0.3.16; ASE 3.30", "run_in": "the learned potential PET-OMATPES", "as_run": ["Learned potentials relaxed the crystal again, with its symmetry kept, so the structure and all values here come from their relaxations and not from DFT's. They give no moments and no gap. This is PET-OMATPES's structure."], "in_general": "Up to four learned potentials, and not DFT, relax the crystal, its elements and its likeliest competing phases: PET-MAD 1.6 and PET-OMATPES, which learned r²SCAN, and PET-OMat and MACE-MPA-0, which learned PBE. The first that suits it gives the values. None has dispersion or tells magnetic orders apart. For nine in ten dense, nonmagnetic crystals, volume was within 1% of r²SCAN's, and energy above competing phases within 25 meV per atom. ASE relaxes each structure, and our own scripts compare their energies. A gas is taken as a solid, with a fixed correction to r²SCAN's gas in the potentials that learned that functional.", "caveats": ["In our tests against r²SCAN, PET-OMATPES's formation energies were typically 0.2 eV too low for each Cr (with a scatter of 0.15)."]}, "notes": ["potential | learned from | space group | volume (Å³ per atom) | formation energy (eV per atom) | height above the lowest mixture (meV per atom) | height above the formula's lowest other listed structure (meV per atom)", "In our tests against r²SCAN, PET-OMATPES's formation energies were typically 0.2 eV too low for each Cr (with a scatter of 0.15).", "Fixed settings of the potentials' relaxations of a crystal and its competing phases, unless a run says otherwise: BFGS moves the atoms and the cell together, in steps of up to 0.15 Å, until the forces are under 0.003 eV/Å or ten energies in a row lie within 0.04 meV per atom. It stops after 300 steps, or fewer in a cell of over 20 atoms, and has then settled only if its energy moved by under 2 meV per atom in the last fifth of those steps."], "structure": {"cell": {"a": 4.509}, "sites": [["Cr", "6c", 0.25, 0, 0.5], ["Si", "2a", 0, 0, 0]], "relaxed_in": "r²SCAN", "starting_structure": "a measured one from the Crystallography Open Database"}, "values": {"volume_in_a_learned_potential_at_its_own_relaxed_structure_in_Å³_per_atom": 11.27, "formation_energy_in_a_learned_potential_at_its_own_relaxed_structures_in_eV_per_atom": -0.336, "energy_above_competing_phases_in_a_learned_potential_at_its_own_relaxed_structures_in_meV_per_atom": -115}, "notes_on_the_results": {"notes": ["Learned potentials relaxed the crystal again, with its symmetry kept, so the structure and all values here come from their relaxations and not from DFT's. They give no moments and no gap. This is PET-OMATPES's structure.", "Relaxed Cr₃Si: space group Pm-3n, 8 atoms in the primitive cell, 11.27 Å³ per atom, 6.78 g/cm³", "{\"group\": \"Pm-3n\", \"cell\": {\"a\": 4.484}, \"sites\": [[\"Cr\", \"6c\", 0.25, 0, 0.5], [\"Si\", \"2a\", 0, 0, 0]]}", "Neighbours: Cr has 10 Cr (2 at 2.24 and 8 at 2.75 Å) and 4 Si at 2.51 Å. Si has 12 Cr at 2.51 Å [icosahedron]. The shortest Si–Si distance is 3.88 Å.", "PET-OMATPES | r²SCAN | Pm-3n | 11.27 | −0.336 | −115 | −46", "PET-OMat | PBE | Pm-3n | 11.49 | −0.337 | −131 | −169", "MACE-MPA-0 | PBE | Pm-3n | 11.39 | −0.328 | −123 | −161", "Each potential's energies are on its own scale. It relaxed the elements too, and the listed phases that were likeliest to compete: 2 compounds of other formulas and one other structure of this formula. In PET-OMATPES the energy above these competing phases is −115 meV per atom, which is the height above the mixture.", "PET-MAD is left out, since it learned from calculations without spin. Given the above, the following numbers count as no result, and can be far off. PET-MAD gave a volume of 11.22 Å³ per atom, a formation energy of −0.351 eV per atom, a height of −154 meV per atom above the lowest mixture and a height of −188 meV per atom above the formula's lowest other listed structure.", "In PET-OMATPES, the lowest mixture is 67% Cr₅Si₃ (structure by analogy, space group P6_3/mcm) and 33% elemental Cr (space group Im-3m), by atoms. In PET-OMat, MACE-MPA-0 and PET-MAD, it is 67% Cr₅Si₃ (from the Materials Project, space group I4/mcm) and 33% elemental Cr (space group Im-3m), by atoms. In each potential, the formula's lowest other listed structure is Cr₃Si (structure by analogy, space group Fm-3m).", "Relaxing the crystal took 3 steps in PET-OMATPES (from PET-OMat's result), 2 steps in PET-OMat and 2 steps in MACE-MPA-0."]}, "run_times": {"this_calculation": ["The learned potentials MACE-MPA-0, PET-MAD, PET-OMat and PET-OMATPES, relaxation in each, 8 runs: from 16 s (8 atoms) to 30 s (16 atoms) on 4 vCPUs (AMD EPYC), summing to 3.1 min."]}}